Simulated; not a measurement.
{"formula": "Rb3AlF7", "space_group": "P4/mbm", "property": "magnetocrystalline anisotropy and orbital moments", "method": {"name": "r²SCAN with spin–orbit coupling, by second variation with a local stand-in for r²SCAN's exchange–correlation kernel in the spins' response", "program": "dft", "known_error": "On 20 ferromagnetic metals in our tests, given their measured structures and orders, it had the measured easy direction for 15 and the anisotropy constant within a factor of two for 10, but another order can reverse its sign."}, "notes": ["These values belong to the calculated collinear order, which may well not be the real one, and another order would have others.", "The finest k-mesh has 1,400 points, with 201 empty bands and a smearing of 0.1 eV.", "An element's sites are numbered as they come in the structure.", "The remaining notes are on the crystal's structure and ground state.", "r²SCAN can give a metal moments that are too large, or that the real one lacks, and can choose the wrong order."], "caution": "The crystal's structure or ground state is in some doubt; see the notes after the results.", "structure": {"cell": {"a": 7.901, "c": 5.917}, "sites": [["Rb", "2a", 0, 0, 0], ["Rb", "4h", 0.1863, 0.6863, 0.5], ["Al", "2d", 0, 0.5, 0], ["F", "2b", 0, 0, 0.5], ["F", "4g", 0.1606, 0.6606, 0], ["F", "8k", 0.3883, 0.8883, 0.2204]], "relaxed_in": "r²SCAN", "starting_structure": "a calculated one from the Alexandria database"}, "values": {"anisotropy_constant_MJ_per_m3": null}, "ground_state": {"method": "r²SCAN", "program": "dft", "energy_above_hull_meV_per_atom": 56, "magnetic_order": "ferromagnetic", "kind_of_order_is_decided_in_this_method": false}, "notes_on_the_results": {"notes": ["None of the figures below is given as a value, since it is an oxide or a halide that comes out as a metal, which is often false and then spoils the anisotropy.", "Spin–orbit coupling is added to the collinear state by second variation. In r²SCAN the spin moments within atomic spheres are F1 0.25, F2 0.10, F3 0.13 μB. The net spin moment gives μ₀M = 0.06 T.", "The easy axis comes out as c. Spins at right angles to it, along a, cost 0.078 meV per magnetic atom more, so K = 0.338 MJ/m³, to within about 0.222 from the k-points and their smearing.", "Orbital moments within atomic spheres, in second variation, with the spins along c and then along a, and positive where parallel to the atom's spin: F1 0.038 and 0.012; F2 0.000 and 0.006; F3 0.009 and 0.003 μB.", "The remaining notes are on the crystal's structure and ground state.", "The magnetic order is undecided, since the lowest states are too close to rank with confidence.", "The ground state's Fermi level lies less than 0.1 eV below a gap of about 7.8 eV, with 2 holes between them for every 22 atoms. The crystal's carriers and moments are those of holes in its anions' p bands. A functional without exact exchange spreads such holes too far, and so can a hybrid on the same symmetric structure. A real crystal would probably trap them, on single anions or in bonds between two, and not be a magnetic metal."]}, "run_times": {"this_property": ["r²SCAN single point with force-theorem magnetic anisotropy, 2 runs (22 atoms, 175 k-points, spin-polarised): 42 s and 11 min (1,400-point k-mesh for the non-self-consistent bands) on 16 vCPUs.", "pymatgen, Ewald sums of magnetic dipoles: 1 s on 4 vCPUs (AMD EPYC).", "Together these used 3.1 vCPU-hours."]}}